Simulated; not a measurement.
{"subject": "Diffusion of one F adatom on monolayer 1T-PtSe₂", "series": ["Adatoms on monolayer 1T-PtSe₂, in which the adatom changes", "F adatoms on free-standing monolayers, in which the monolayer changes"], "substrate": "The cell has Pt₁₆Se₃₂ and one adatom, in 14.74 × 14.74 Å at 60°, and is 18.2 Å high. The sheet is free-standing, with no atom held, and its unstrained r²SCAN+rVV10 lattice constant is 3.684 Å. The clean slab was relaxed in each semilocal method, also from one random shake, which found nothing lower by over 0.02 eV.", "method": {"r²SCAN+rVV10": "Plane-wave PAW in the DFT code, with a cutoff of 570 eV (the middle of a smooth one), 2 × 2 k-points centred on Γ, Gaussian smearing of 0.01 eV extrapolated to zero, and a dipole correction. Spin is collinear, with a free moment. Each site and saddle is converged to 0.03 eV/Å on DFT's own forces, and each saddle's DFT curvature along its path is negative or nearly zero, unless a doubt says otherwise. Forces had an SCF tolerance of 1e-6 eV an atom, which is looser than the default. Each energy had the default, and the program's search for lower electronic states.", "rev-vdW-DF2": "Converged in the same way at its own lattice constant (+0.9%), with a cutoff of 510 eV. Its points began at r²SCAN+rVV10's, and it had no search of its own for other sites or paths.", "PBEsol": "Converged in the same way at its own lattice constant (+0.4%), with a cutoff of 510 eV. Its points began at r²SCAN+rVV10's, and it had no search of its own for other sites or paths.", "HSE06+D3(BJ)": "Single points on r²SCAN+rVV10's structures, at 510 eV, with the search for lower electronic states. D3 has its published weights, under which its coefficients can jump along a path, so the barriers are HSE06's without it. Only each route's highest saddle was repeated.", "search": "The learned potential PET-MAD-S v1.6.0, corrected to this case's 18 r²SCAN+rVV10 points, proposed the structures. From 8 unlike places it found 1 site and traced 2 paths between sites. Exchange with the surface's atoms isn't covered. Every energy here is DFT's, but which sites a saddle joins, and the stability of each point in other directions, rest on that corrected potential.", "left_out": "The energies have no zero-point or thermal part, and no spin–orbit coupling. The cell is neutral, and the surface has no defects but those named."}, "known_errors": ["Against 87 measured barriers on flat faces, mostly of metals, r²SCAN+rVV10's median error is 26% (0.08 eV), more often too high than too low, which misses our mark of 20%. Between cases that share an adatom or a substrate and differ by over 0.1 eV, it has the right order in 169 of 186 pairs, with a mean error of 47% of the mean difference. The measurements have errors too, and those of different laboratories sometimes differ severalfold. Only 9 of them aren't on metals (Ge(001), Si(001), TiO2(110), graphene), and there the median error is 31% (0.09 eV), or 26% in PBEsol.", "Against 26 measured adsorption energies of metal atoms, nearly all on metals, r²SCAN+rVV10's median error is 26% (0.53 eV; always guessing the measured median gives 15%), and it binds too strongly in 21. That misses our mark of 10%.", "A harder search from other starts, begun on another potential, was made for 10 random cases of this sort. It changed 1 of 8 barriers by over 0.03 eV (+0.03 eV), and 1 more had a value in only one of the searches. Rearranged structures are only met by chance, and it met one over 0.1 eV below the usual search's lowest in none of those cases. In one its lowest site was 0.4 eV (15%) higher.", "In 5 random cases on sheets, a wider cell changed barriers by a mean of 0.01 eV (2% of their mean size) and at most 0.02 eV, and adsorption energies by a mean of 0.03 eV (1% of their mean size) and at most 0.08 eV. In 1 case the larger cell gave no barrier."], "meanings": "An adsorption energy is from the clean slab and the free atom, and is negative where the atom binds. A barrier for hopping is the highest saddle on the lowest route that was found from the adatom's lowest site to a copy of it, less that site's energy. A structure counts as rearranged, and not as a site, if an atom of the slab has left its place, or if the adatom lies over 2 Å below where it would touch the slab from above (by covalent radii).", "doubts": ["Some of these results are doubtful; see the notes after them."], "energies_eV": {"barrier for hopping, in the easiest direction": {"r²SCAN+rVV10": 0.379, "rev-vdW-DF2": 0.229, "PBEsol": 0.242, "HSE06": 0.612}, "adsorption energy": {"r²SCAN+rVV10": -2.05, "rev-vdW-DF2": -2.412, "PBEsol": -2.562, "HSE06+D3(BJ)": -1.816}}, "agreement_between_methods": ["The barrier for hopping spans 0.383 eV among these 4 methods, or 105% of their mean size.", "The adsorption energy spans 0.746 eV among these 4 methods, or 34% of their mean size.", "They agree on the sign of each energy that more than one of them gives."], "rates_per_second": {"about": "At 25, 100, 250 and 400 °C, for crossing one copy of that saddle from the site that its barrier counts from, by transition-state theory with no tunnelling or recrossing. Every method takes r²SCAN+rVV10's prefactors, which treat the adatom alone, on a held slab, as a quantum harmonic oscillator. The prefactors haven't been checked against measurements, and an error of 0.1 eV in a barrier changes a rate 49-fold at 25 °C and 5.6-fold at 400 °C.", "hopping, in the easiest direction": {"prefactor": "7.2e12, 6.9e12, 6.7e12, 6.6e12 (from vibrations of 3.8, 4.0 and 11.9 THz at the site, and 4.0 and 7.0 THz across the saddle)", "r²SCAN+rVV10": "2.8e6, 5.2e7, 1.5e9, 9.5e9", "rev-vdW-DF2": "9.7e8, 5.6e9, 4.1e10, 1.3e11", "PBEsol": "5.8e8, 3.7e9, 3.1e10, 1.0e11", "HSE06": "3.2e2, 3.7e4, 8.5e6, 1.7e8", "fastest_over_slowest": "3.0e6, 1.5e5, 4.9e3, 7.4e2"}}, "routes_in_r²SCAN+rVV10": {"barrier for hopping, in the easiest direction": "Routes of this height span the whole plane. On the corrected potential one of them has 2 moves, of 1.3 and 2.4 Å, and advances by (1.8, -3.2) Å."}, "sites_and_saddles_in_r²SCAN+rVV10": {"lowest site": {"place": "0.7 Å from the site above a chalcogen of the lower plane", "nearest_neighbours_A": "1 Se at 1.87", "height_over_the_clean_slab's_outermost_atom_A": 1.48, "most_displaced_atom_of_the_slab": "Se, by 0.16 Å", "adatom's_Bader_charge_e": -0.62, "adatom's_Hirshfeld_moment_muB": 0.1, "cell's_moment_muB": 1.0, "highest_filled_and_lowest_empty_level_at_the_sampled_k_points_from_the_vacuum_eV": {"r²SCAN+rVV10": [-5.85, -5.27], "HSE06+D3(BJ)": [-6.08, -5.05]}, "atoms_around_the_adatom_A": "F 0.00 0.00 0.00; Se 1.11 -0.64 -1.37; Se -0.65 2.54 -1.46; Se -2.52 -0.70 -1.46; Pt 1.19 1.43 -2.75; Pt -0.64 -1.74 -2.75; Pt -2.49 1.44 -2.78; Se -0.64 0.37 -4.09"}, "saddle of the hop": {"energy_over_the_lowest_site_eV": 0.379, "place": "0.4 Å from the site above a chalcogen of the lower plane", "nearest_neighbours_A": "2 Se at 2.27", "height_over_the_clean_slab's_outermost_atom_A": 1.22, "most_displaced_atom_of_the_slab": "Se, by 0.09 Å", "adatom's_Bader_charge_e": -0.64, "adatom's_Hirshfeld_moment_muB": 0.0, "adatom's_rough_share_of_the_motion_along_the_path": 0.68, "atoms_around_the_adatom_A": "F 0.00 0.00 0.00; Se 1.82 -0.64 -1.20; Se -1.82 -0.64 -1.20; Se 0.00 2.57 -1.21; Pt 0.00 -1.71 -2.56; Pt 1.83 1.48 -2.52; Pt -1.83 1.48 -2.52; Se 0.00 0.42 -3.86; Se 0.00 -3.84 -1.23"}}, "clean_surface": {"band_edges_on_a_Γ_centred_3x3_mesh_from_the_vacuum_eV": {"r²SCAN+rVV10": [-5.95, -4.36], "HSE06+D3(BJ)": [-6.08, -4.12]}, "the_same_at_the_k_points_of_the_adatom's_runs,_which_can_miss_the_edges": {"r²SCAN+rVV10": [-5.95, -4.35], "HSE06+D3(BJ)": [-6.08, -4.12]}}, "free_atom": {"moment_muB": {"r²SCAN+rVV10": 1.0, "rev-vdW-DF2": 1.0, "PBEsol": 1.0, "HSE06+D3(BJ)": 1.0}}, "notes_on_the_results": {"doubts": ["In r²SCAN+rVV10 the saddle of the hop has partly filled or nearly touching levels, so the energy and moment there may depend on the cell and the k-mesh, and no polaron was sought.", "In HSE06+D3(BJ) the saddle of the hop has partly filled or nearly touching levels, so the energy and moment there may depend on the cell and the k-mesh, and no polaron was sought."]}, "run_times": ["r²SCAN+rVV10 scan of a sheet's lattice constant in the DFT code (3 atoms): 21 s on 8 vCPUs (AMD EPYC).", "r²SCAN+rVV10 relaxation of a clean slab (48 atoms): 189 s on 16 vCPUs (AMD EPYC).", "search for sites and paths on the learned potential PET-MAD-S v1.6.0 (49 atoms): 47 s on 8 vCPUs (AMD EPYC).", "r²SCAN+rVV10 single points that steer the search in the DFT code, 4 runs (49 atoms): 12 to 16 s each on one H100.", "search for sites and paths on the learned potential PET-MAD-S v1.6.0, corrected to the DFT points so far, 2 runs (49 atoms): 78 to 98 s each on 8 vCPUs (AMD EPYC, Intel Xeon).", "r²SCAN+rVV10 points that settle a minimum, and its search for lower states, in the DFT code (49 atoms): 38 s on one H100.", "r²SCAN+rVV10 points that settle a saddle, and its search for lower states, in the DFT code (49 atoms): 58 s on one H100.", "r²SCAN+rVV10 single point of a clean slab, with the search for lower states, in the DFT code (48 atoms): 529 s on 16 vCPUs (Intel Xeon).", "r²SCAN+rVV10 states of a free atom in the DFT code (1 atoms): 36 s on 8 vCPUs (AMD EPYC).", "r²SCAN+rVV10 single point of a clean slab, for its band edges, in the DFT code (48 atoms): 19 s on 32 vCPUs (Intel Xeon).", "r²SCAN+rVV10 single points for the adatom's vibrations in the DFT code, 2 runs (49 atoms): 20 to 28 s each on one H100.", "rev-vdW-DF2 scan of a sheet's lattice constant in the DFT code (3 atoms): 20 s on 8 vCPUs (AMD EPYC).", "rev-vdW-DF2 relaxation of a clean slab, 2 runs (48 atoms): 35 to 145 s each on 16 vCPUs (Intel Xeon, Intel Xeon Platinum 8488C).", "rev-vdW-DF2 single point of a clean slab, with the search for lower states, in the DFT code (48 atoms): 311 s on 16 vCPUs (Intel Xeon).", "rev-vdW-DF2 states of a free atom in the DFT code (1 atoms): 24 s on 8 vCPUs (AMD EPYC).", "rev-vdW-DF2 points that settle a minimum, and its search for lower states, in the DFT code (49 atoms): 28 s on one H100.", "rev-vdW-DF2 points that settle a saddle, and its search for lower states, in the DFT code (49 atoms): 34 s on one H100.", "PBEsol scan of a sheet's lattice constant in the DFT code (3 atoms): 13 s on 8 vCPUs (AMD EPYC).", "PBEsol relaxation of a clean slab, 2 runs (48 atoms): 21 to 378 s each on 16 vCPUs (AMD EPYC, Intel Xeon).", "PBEsol single point of a clean slab, with the search for lower states, in the DFT code (48 atoms): 94 s on 16 vCPUs (Intel Xeon).", "PBEsol states of a free atom in the DFT code (1 atoms): 11 s on 8 vCPUs (AMD EPYC).", "PBEsol points that settle a minimum, and its search for lower states, in the DFT code (49 atoms): 31 s on one H100.", "PBEsol points that settle a saddle, and its search for lower states, in the DFT code (49 atoms): 33 s on one H100.", "HSE06+D3(BJ) single point of a clean slab, with the search for lower states, in the DFT code (48 atoms): 49 s on one H100.", "HSE06+D3(BJ) states of a free atom in the DFT code (1 atoms): 23 s on 8 vCPUs (AMD EPYC).", "HSE06+D3(BJ) single point of a clean slab, for its band edges, in the DFT code (48 atoms): 9 s on one H100.", "HSE06+D3(BJ) single points, with the search for lower states, in the DFT code (49 atoms): 87 s on one H100."]}